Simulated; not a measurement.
{"material": "amorphous Hf₈₀Al₂₀ oxynitride with 48% N", "nominal_atomic_percent": {"Al": 7.9, "Hf": 31.59, "N": 29.04, "O": 31.46}, "how_its_cells_were_made": "The learned potential PET-MAD-S 1.6 cooled 6 melts of about 102 atoms (starting temperature 4200 to 4500 K) at 93 to 300 K/ps, with its pressure corrected to DFT's, to 45% of their starting temperature, and then to 300 K in a few ps. VASP, in r²SCAN+rVV10 without spin, then relaxed each glass's atoms and volume at 0 K. Springs kept the hot anions from pairing. So fast a quench leaves more disorder than a real glass has, and the composition may really crystallise or unmix.", "cell": "Number 5 of 6. One cell's values scatter about the glass's.", "atoms_in_the_cell": {"Al": 8, "Hf": 33, "N": 30, "O": 33}, "structure": {"method": "A learned potential's quench, last relaxed in r²SCAN+rVV10 by our DFT code.", "cubic_cell_side_angstrom": 10.935, "positions_angstrom": {"Al": [[5.97, 8.5, 3.05], [8.27, 5.11, 7.23], [5.12, 6.79, 6.02], [10.1, 10.66, 9.89], [0.5, 2.06, 3.01], [1.27, 4.81, 2.29], [8.95, 8.14, 3.06], [7.44, 10.7, 3.75]], "Hf": [[5.4, 5.37, 8.95], [0.66, 10.26, 1.84], [5.44, 8.74, 8.78], [10.85, 2.41, 10.79], [6.65, 5.44, 3.96], [2.49, 6.81, 9.09], [8.16, 7.82, 5.88], [4.1, 2.7, 0.5], [2.4, 5.13, 6.1], [2.57, 9.51, 6.48], [0.6, 7.19, 4.06], [3.83, 0.65, 3.41], [7.88, 0.08, 7.3], [6.1, 2.41, 5.93], [4.31, 5.87, 0.96], [10.66, 5.08, 8.65], [3.5, 8.89, 0.8], [5.54, 9.77, 5.69], [0.17, 7.93, 7.46], [9.26, 5.2, 1.2], [2.97, 1.59, 6.18], [10.92, 7.81, 0.36], [2.87, 3.38, 8.64], [10.46, 10.3, 5.23], [7.73, 2.81, 9.87], [7.97, 10.49, 0.6], [10.78, 2.47, 6.19], [8.52, 8.24, 9.01], [3.87, 3.83, 3.65], [5.1, 1.13, 8.96], [7.11, 7.35, 0.78], [6.77, 2.64, 2.33], [2.28, 10.61, 9.55]], "N": [[9.08, 1.44, 10.62], [4.77, 2.09, 2.32], [0.96, 8.67, 5.51], [1.05, 6.09, 7.27], [1.99, 8.65, 8.31], [4.23, 9.99, 10.14], [4.38, 2.27, 4.89], [1.79, 3.27, 6.69], [7.14, 8.91, 7.32], [6.8, 0.54, 5.44], [1.79, 5.36, 4.01], [9.85, 9.91, 0.64], [1.55, 9.35, 0.17], [7.53, 9.01, 2.07], [6.2, 7.76, 4.76], [6.91, 3.41, 4.23], [7.07, 1.72, 8.16], [4.42, 2.47, 7.55], [8.63, 9.44, 4.46], [10.83, 8.41, 2.57], [8.99, 6.92, 10.88], [3.5, 5.3, 7.95], [9.22, 6.63, 7.8], [4.53, 5.31, 5.09], [5.94, 2.21, 10.68], [3.71, 10.64, 5.24], [3.17, 1.69, 10.01], [6.89, 8.75, 10.22], [5.0, 7.64, 1.77], [8.04, 6.3, 2.56]], "O": [[3.95, 4.42, 10.27], [2.85, 10.15, 2.32], [5.39, 10.52, 7.66], [10.46, 8.81, 9.33], [7.16, 4.44, 8.45], [5.63, 10.19, 3.51], [6.11, 5.73, 10.87], [0.95, 3.56, 9.35], [9.49, 0.87, 6.36], [5.91, 6.73, 7.63], [9.62, 9.2, 6.88], [0.04, 3.55, 1.81], [10.86, 0.36, 3.49], [5.34, 4.75, 2.41], [7.87, 3.72, 1.11], [8.53, 10.38, 9.16], [2.24, 2.08, 3.55], [4.17, 8.25, 6.55], [10.61, 2.87, 4.38], [4.42, 7.17, 9.69], [1.03, 0.67, 5.97], [9.73, 7.0, 4.66], [2.64, 6.96, 0.47], [2.83, 0.21, 7.71], [0.81, 1.3, 1.31], [9.62, 3.9, 7.23], [0.18, 6.05, 1.65], [0.5, 0.76, 9.49], [0.65, 6.43, 9.85], [7.68, 0.83, 2.34], [9.58, 4.15, 10.22], [7.6, 5.71, 5.76], [2.89, 4.28, 1.7]]}}, "density": {"method": "The volume that VASP's r²SCAN+rVV10 gave after the learned potential's quench.", "known_error": "It was 4% from the measured density (root mean square) in 45 oxide glasses and dense films.", "g_per_cm3": 8.96}, "thermal_conductivity": {"method": "Calculated by the harmonic theory of Allen and Feldman, in r²SCAN+rVV10 without spin, by our plane-wave PAW DFT code. That relaxed the cell's atoms again at its volume, to 0.003 eV/Å, and found its force constants by perturbation theory, at 500 eV and Γ. They were interpolated to 4×4×4 wavevectors, with the long-ranged forces of the Born charges. A mode's diffusivity sums its couplings to the others by the heat flux, and we gave that sum's delta function a Gaussian's standard deviation of 1.2 meV, which is four spacings of the lower half of the modes. The modes have Bose–Einstein statistics, and the structure is frozen at every temperature. Anharmonicity, the long free paths of sound waves, any electrons' heat and a film's interfaces are left out.", "known_error": "It usually reads low, and it failed its check on films. For about 55 bulk oxide glasses at room temperature, it gave a median 0.8 of the measured value, and 0.65 to 1.1 for eight in ten. About a quarter of those were measured as diffusivities, which we multiplied by our own heat capacities. For 19 oxide and nitride films the median was 0.8 too, but that range was 0.5 to 1.6, and it predicted the changes between one laboratory's films no better than assuming none. In–Zn and In–Ga–Zn oxides read 0.45 to 0.75, and no oxide of Hf or Zr could be checked. Other temperatures are nearly unchecked, and the cold values can be much lower still, as Si₃N₄'s was at 100 K.", "at_300_k_w_per_m_k": 0.787, "along_x_y_and_z_at_300_k_w_per_m_k": [0.77, 0.783, 0.809], "by_temperature_w_per_m_k": {"100 K": 0.38, "150 K": 0.52, "200 K": 0.634, "250 K": 0.722, "300 K": 0.787, "400 K": 0.872, "500 K": 0.92, "600 K": 0.949}}, "dielectric_response": {"method": "Perturbation theory in r²SCAN+rVV10 by our DFT code, on a shifted 2×2×2 mesh, with the ions' part from the harmonic modes at Γ. One soft mode can dominate that part in a cell.", "known_error": "These weren't themselves checked against measurements. In 356 oxide cells both constants were a median 2% above those of a method in VASP, whose static constant erred by about 25% against measured oxides. That one was 1.6 to 1.8 times too high for five of nine films with much La or Zr, and only 0.4 to 0.6 of the four highest measured constants, those of Nb₂O₅, SrTa₂O₆, LaLuO₃ and a bismuth borate.", "electronic_dielectric_constant": 5.57, "static_dielectric_constant": 25.1, "mean_born_charges_e": {"Al": 2.97, "Hf": 4.77, "N": -3.2, "O": -2.58}}, "notes_on_the_results": {"remarks": ["1 of the 6 melts showed Bragg peaks at first, and ended amorphous only when cooled again, faster."]}, "run_times": ["r²SCAN+rVV10 relaxation, perturbation theory with a field and Allen–Feldman sums in our DFT code (104 atoms): 913 s on 16 vCPUs (AMD EPYC)."]}